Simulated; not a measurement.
{"formula": "CuInSnSe4", "space_group": "I-4", "property": "surface energy and band edges", "of": {"face": "(0 0 1)", "terminations": ["half a plane of Sn, with 2 Se at 1.35 Å beneath it as cut", "half a plane of Sn, with 2 Se at 1.35 Å beneath it as cut"]}, "method": {"name": "r²SCAN+rVV10 on a slab, with HSE06 for the band edges that are marked so", "program": "dft", "known_error": "In our tests on ten faces, ionisation energies were on average 0.4 eV off in HSE06 and 0.8 in r²SCAN, and up to 1.1 and 1.7 too low (MgO), and seven faces' affinities 0.3 and 0.4 eV off on average, and up to 0.9 and 1.2; the surface energy is untested."}, "notes": ["The cut leaves half of one plane on each side, and a face that ends in a whole plane can have very different values.", "The cut breaks 6.1 Sn–Se (2.56 Å) bonds per nm², for the two new faces together.", "The slab's two sides end in the same planes, but their atoms may lie differently, so its energy and stress are their means, and any pair of numbers has one for each.", "The slab is bare and stoichiometric. A learned potential (PET-OMat) chose its cut and starting positions, from which r²SCAN+rVV10 relaxed it, with its middle held. A reconstruction may have been missed.", "The values leave out spin–orbit coupling.", "The remaining notes are on the crystal's structure and ground state.", "r²SCAN+rVV10 puts Cu's and Ag's filled d levels too high, so such a compound's gap is typically 0.6 to 1.1 eV too narrow, and can close."], "caution": "Some of these results are doubtful; see the notes after them.", "values": {"mean_surface_energy_J_per_m2": 0.57, "ionisation_energy_eV": [5.13, 5.14], "electron_affinity_eV": [4.52, 4.53], "ionisation_energy_hse06_eV": [5.47, 5.49], "electron_affinity_hse06_eV": [4.21, 4.22], "mean_tensile_surface_stress_averaged_over_directions_N_per_m": 0.9, "outer_atoms_move_out_from_slab_middle_A": [{"Sn": -0.48}, {"Sn": -0.48}]}, "structure": {"cell": {"a": 5.715, "c": 11.284}, "sites": [["Cu", "2a", 0, 0, 0], ["In", "2b", 0, 0, 0.5], ["Sn", "2c", 0, 0.5, 0.25], ["Se", "8g", 0.2154, 0.2548, 0.8693]], "relaxed_in": "r²SCAN+rVV10", "starting_structure": "a calculated one from the Materials Project", "slab": {"atoms": 56, "thickness_A": 22.6, "surface_cell": {"a": 5.72, "b": 11.43, "gamma": 90.0}}}, "ground_state": {"method": "r²SCAN+rVV10", "program": "dft", "energy_above_hull_meV_per_atom": 14, "magnetic_order": "none"}, "notes_on_the_results": {"notes": ["Relaxing forms new Se–Se bonds of 2.46 Å.", "It moves Sn atoms by up to 1.5 Å, so the values are of a face that has rearranged, and may no longer end as it was cut.", "The surface stress isn't converged with thickness: a thinner slab gives 1.1 N/m.", "Another cut of this face gives 0.62 J/m², as the mean of its two sides."]}, "run_times": {"this_property": ["The learned potential PET-OMat, first guess at the structure, which DFT may not use (7 atoms): 8 s on 4 vCPUs (Intel Xeon).", "The learned potential PET-OMat, screening and relaxations of candidate slabs, 3 runs (at most 128 atoms): from 51 s (1 face) to 4.5 min (14 faces) on 16 vCPUs, summing to 6.5 min.", "r²SCAN+rVV10 relaxation in a fixed cell (28 atoms, 8 k-points, cell with vacuum, 6 steps): 2.4 min on 4 vCPUs (Intel Xeon 6975P-C).", "r²SCAN+rVV10 single point, 3 runs: from 16 s (7 atoms, 180 k-points) to 2.9 min (7 atoms, 1,040 k-points) on 4 vCPUs (Intel Xeon), summing to 4.8 min.", "r²SCAN+rVV10 single point (14 atoms, 650 k-points): 7 s on one H100 GPU.", "r²SCAN+rVV10 single point (14 atoms, 90 k-points): 14 s on 16 vCPUs (AMD EPYC).", "r²SCAN+rVV10 relaxation in a fixed cell, 8 runs (cell with vacuum): from 63 s (42 atoms, 8 k-points, 5 steps) to 9.2 min (56 atoms, 21 k-points, 7 steps) on 16 vCPUs (Intel Xeon), summing to 27 min.", "r²SCAN+rVV10 single point, 22 runs: from 17 s (28 atoms, 6 k-points, cell with vacuum) to 8.8 min (56 atoms, 50 k-points, cell with vacuum) on 16 vCPUs (Intel Xeon), summing to 51 min.", "r²SCAN+rVV10 single point, 2 runs: 51 s (7 atoms, 175 k-points) and 1.9 min (14 atoms, 105 k-points) on 4 vCPUs (Intel Xeon).", "r²SCAN+rVV10 single point with band energies, 3 runs (cell with vacuum): from 2.3 min (42 atoms, 15 k-points, bands at 18 k-points) to 4.6 min (56 atoms, 15 k-points, bands at 22 k-points) on 16 vCPUs (Intel Xeon), summing to 9.9 min.", "r²SCAN+rVV10 single point with band energies, 2 runs (7 atoms, bands at 1 k-point): 12 s (75 k-points) and 16 s (5×5×5 k-mesh) on 4 vCPUs (Intel Xeon).", "HSE06 single point with band energies (7 atoms, 75 k-points, bands at 1 k-point): 25 s on 16 vCPUs (Intel Xeon).", "HSE06 single point, 4 runs (cell with vacuum): from 71 s (28 atoms, 6 k-points) to 18 min (42 atoms, 8 k-points) on 16 vCPUs, summing to 26 min.", "Together these used 33 vCPU-hours and 7 s of an H100.", "These runs were for 5 cuts of its faces together."]}}